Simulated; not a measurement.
{"formula": "SbSeI", "space_group": "Pnma", "property": "the electronic and static permittivities, Born charges and optical vibrations at Γ", "method": {"name": "the dielectric response, starting from the crystal as relaxed in r²SCAN0", "program": "our DFT code", "run_in": "r²SCAN0", "by_quantity": ["birefringence: r²SCAN0, of the electrons alone, at long wavelengths; in size", "refractive index: r²SCAN0, of the electrons alone, at long wavelengths"], "in_general": "Perturbation theory gives the electronic permittivity and, except in most magnets, the Born charges. Where it can't take the ground state's functional, another stands in. Harmonic vibrations give the ions' part. Against measurements, r²SCAN's electronic permittivity was typically 5% off (HSE06's 2%), at worst 31% high or 66% low, and the top frequency 3%. Across 120 crystals, r²SCAN's static permittivity was typically 4% off below 20, and 21% above. Our DFT code gives the electrons' response and force constants. A repeat uses VASP. Our own scripts take slopes where runs give only forces or Berry phases, impose symmetry and sum rules, find the modes, and apply Gonze and Lee's formulas.", "caveats": ["Our DFT code calculated the response to a field and the vibrations at Γ by perturbation theory in r²SCAN0, for the relaxed crystal. The force constants come from a coarser k-mesh than usual, and are corrected by the change that r²SCAN shows between the two. The field's k-mesh was a little too coarse. So the response is corrected by two thirds of the change that r²SCAN shows from that mesh to a converged one, since HSE06's electronic permittivity changed by about that share in our tests.", "Those differ slightly, which adds to the error of any difference between the runs, and can by itself fail a check."]}, "caution": "Some of these results are doubtful; see the notes after them.", "structure": {"cell": {"a": 9.057, "b": 4.154, "c": 10.705}, "sites": [["Sb", "4c", 0.1051, 0.25, 0.1289], ["Se", "4c", 0.3395, 0.25, 0.4593], ["I", "4c", 0.0185, 0.25, 0.681]], "relaxed_in": "r²SCAN0", "starting_structure": "a measured one from the Crystallography Open Database"}, "values": {"electronic_permittivity": 7.94, "static_permittivity": null, "refractive_index": 2.818, "birefringence": 0.996, "lowest_optical_vibration_at_Γ_in_cm⁻¹": -33, "highest_vibration_at_Γ_without_the_longitudinal_shift_in_cm⁻¹": 237, "highest_vibration_at_Γ_with_the_longitudinal_shift_in_cm⁻¹": 240}, "notes_on_the_results": {"notes": ["Our DFT code calculated the response to a field and the vibrations at Γ by perturbation theory in r²SCAN0, for the relaxed crystal. The force constants come from a coarser k-mesh than usual, and are corrected by the change that r²SCAN shows between the two. The field's k-mesh was a little too coarse. So the response is corrected by two thirds of the change that r²SCAN shows from that mesh to a converged one, since HSE06's electronic permittivity changed by about that share in our tests. Uncorrected, its mean is 7.82.", "Electronic permittivity ε∞, with the ions held: 5.39 along a, 11.00 along b and 7.43 along c, with a mean of 7.94. Well below the gap and above the vibrations, the mean gives a refractive index of 2.818, and the birefringence is 0.996.", "Born charges in e, as means over directions: Sb +4.09 (principal values +1.55, +3.57 and +7.14), Se −1.91 (principal values −3.71, −1.58 and −0.44), I −2.18 (principal values −3.43, −2.50 and −0.60).", "The static permittivity is too unsure to count as a result. A vibration at Γ is imaginary, at 33i cm⁻¹, so in r²SCAN0 the crystal would distort, unless zero-point motion or heat holds it. The ions' response holds only at a minimum. Moving the atoms along the vibration at 33i cm⁻¹ would lower the space group to Pna2_1. From the electrons and the real vibrations alone, the static permittivity would be 7.01 along a, 14.9 along b and 14.9 along c, with a mean of 12.3.", "Optical vibrations at Γ, without the longitudinal shift, run from 33i to 237 cm⁻¹, and number 33. Other imaginary ones lie at 19i cm⁻¹. The lowest one's kinetic energy is 58% Sb and 39% I, and the highest one's 59% Se and 41% Sb. With the field that a long polar wave brings, the highest frequency in any direction is 240 cm⁻¹."], "on_the_method": {"caveats": ["The static permittivity is too unsure to count as a result. A vibration at Γ is imaginary, at 33i cm⁻¹, so in r²SCAN0 the crystal would distort, unless zero-point motion or heat holds it.", "Other imaginary ones lie at 19i cm⁻¹."]}}, "run_times": {"this_calculation": ["Our DFT code, r²SCAN0 DFPT Γ-point phonons with their ground state (12 atoms, 8 k-points): 11 min on 16 vCPUs (AMD EPYC).", "Our DFT code, r²SCAN DFPT Γ-point phonons with their ground state (12 atoms, 8 k-points): 32 s on 4 vCPUs (AMD EPYC).", "Our DFT code, r²SCAN DFPT Γ-point phonons with their ground state (12 atoms, 40 k-points): 26 s on 16 vCPUs (AMD EPYC).", "Our DFT code, r²SCAN0 single point (12 atoms, 12 k-points): 41 s on 16 vCPUs (Intel Xeon).", "Our DFT code, r²SCAN0 DFPT permittivity and Born charges with their ground state (12 atoms, 12 k-points): 17 min on 16 vCPUs (AMD EPYC).", "Our DFT code, r²SCAN0 DFPT permittivity and Born charges with their ground state (12 atoms, 48 k-points): 52 min on 32 vCPUs (Intel Xeon).", "Our DFT code, r²SCAN DFPT permittivity and Born charges with their ground state (12 atoms, 12 k-points): 3.2 min on 4 vCPUs (AMD EPYC).", "Our DFT code, r²SCAN DFPT permittivity and Born charges with their ground state (12 atoms, 48 k-points): 5.7 min on 16 vCPUs (Intel Xeon).", "Our DFT code, r²SCAN DFPT permittivity and Born charges with their ground state (12 atoms, 40 k-points, further k-points of its own for the field's response): 20 s on 16 vCPUs (AMD EPYC).", "Together these used 37 vCPU-hours."]}}